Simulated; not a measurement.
{"formula": "BaPd2PtAs2", "space_group": "I4/mmm", "property": "electric field gradients and quadrupole couplings", "method": {"name": "r²SCAN", "program": "dft", "known_error": "In our tests on 74 crystals, 83 quadrupole couplings of various elements lay typically 10% from the measured ones, and within 25% four times in five, though small ones can be far off."}, "notes": ["The gradients are for atoms at rest. Vzz is the tensor's principal value of largest size. A coupling is the size of eQVzz/h, for the isotope's tabulated quadrupole moment Q (Stone, IAEA, INDC(NDS)-0833, 2021).", "Spin–orbit coupling is left out, which can move the gradients at and beside Pt. In our tests it moved some heavy elements' by next to nothing, and Bi's in Bi₂Se₃ by over half."], "caution": "Some of these results are doubtful; see the notes after them.", "values": {"sites": {"Ba": {"Vzz_1e21_V_per_m2": 10.0, "asymmetry": 0.0, "isotope": "137Ba", "quadrupole_coupling_size_MHz": 57.1, "highest_NQR_line_MHz": 28.6}, "Pd": {"Vzz_1e21_V_per_m2": null}, "Pt": {"Vzz_1e21_V_per_m2": null}, "As": {"Vzz_1e21_V_per_m2": -8.18, "asymmetry": 0.0, "Vzz_axis": "along c (towards a neighbouring Pt)", "isotope": "75As", "quadrupole_coupling_size_MHz": 61.5, "highest_NQR_line_MHz": 30.8}}}, "structure": {"cell": {"a": 4.622, "c": 13.083}, "sites": [["Ba", "2a", 0, 0, 0], ["Pd", "4d", 0, 0.5, 0.25], ["Pt", "2b", 0, 0, 0.5], ["As", "4e", 0, 0, 0.3203]], "relaxed_in": "r²SCAN", "starting_structure": "a calculated one from the Alexandria database"}, "ground_state": {"method": "r²SCAN", "program": "dft", "energy_above_hull_meV_per_atom": 84, "magnetic_order": "none"}, "notes_on_the_results": {"notes": ["In 10²¹ V/m², Vzz comes out as +4.64 (asymmetry 0.00) at Pd and −42.1 (asymmetry 0.00) at Pt. That isn't given as a value, since it's what is left of large parts that cancel, on which our codes have disagreed.", "By Löwdin's projections, As's p orbital along the axis of Vzz holds 1.26 electrons, and the two across it 1.20 each on average. These counts move charge from anions to cations, so they compare only between sites with like neighbours, and to about 0.03 electron. In our tests an imbalance of under 0.2 electron followed the gradient poorly.", "At Ba, a coarser mesh of k-points may change the gradient by up to a quarter, or by 0.04 × 10²¹ V/m² where it is small."]}, "run_times": {"this_property": ["r²SCAN single point with electric field gradients (6 atoms, 3,087 k-points): 7 s on 16 vCPUs (AMD EPYC).", "r²SCAN single point with electric field gradients (6 atoms, 1,600 k-points): 26 s on 4 vCPUs (AMD EPYC).", "r²SCAN single point (6 atoms, 800 k-points): 14 s on 4 vCPUs (AMD EPYC).", "Together these used 4.5 vCPU-minutes."]}}